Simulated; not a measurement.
{"formula": "Y6AgTe3Se2", "space_group": "C2/m", "property": "relaxed structure and formation energy", "method": {"name": "r²SCAN+rVV10", "program": "dft"}, "notes": ["A learned potential took the relaxation's first steps, and DFT finished it. No distortion of lower symmetry was looked for, except any that an order of spins or orbitals brings, so the crystal may be unstable against one.", "The values with spin–orbit coupling rest on a further run, with no atom moved. All the others leave it out.", "The hull is built from a list of measured and predicted phases of these elements, in the same method. Most of those were relaxed by a learned potential and then loosely by DFT, which in a few left the potential's cell as it was.", "In our tests the cohesive energies of 22 transition metals missed by 0.4 eV per atom on average, and a compound carries its elements' errors in proportion.", "The states at the Fermi level are averaged over about 0.1 eV.", "A label such as Y1 counts that element's sites, in the structure's order.", "Our list of phases has no other structure of this formula, so none was compared."], "structure": {"cell": {"a": 7.303, "b": 12.639, "c": 7.384, "beta": 109.25}, "sites": [["Ag", "2a", 0, 0, 0], ["Y", "4i", 0.2541, 0, 0.7726], ["Y", "8j", 0.2394, 0.1649, 0.2255], ["Te", "2d", 0, 0.5, 0.5], ["Te", "4h", 0, 0.1698, 0.5], ["Se", "4g", 0, 0.3345, 0]], "relaxed_in": "r²SCAN+rVV10", "before_relaxation": {"source": "a calculated one from the Alexandria database", "space_group": "C2/m", "cell": {"a": 7.346, "b": 12.728, "c": 7.422, "beta": 109.35}, "sites": [["Ag", "2a", 0, 0, 0], ["Y", "4i", 0.2588, 0, 0.7729], ["Y", "8j", 0.2422, 0.1677, 0.2272], ["Te", "2d", 0, 0.5, 0.5], ["Te", "4h", 0, 0.1677, 0.5], ["Se", "4g", 0, 0.3342, 0]]}}, "values": {"formation_energy_eV_per_atom": -1.525, "energy_above_hull_meV_per_atom": 24, "cohesive_energy_eV_per_atom": 5.04, "band_gap_eV": 0.0, "states_at_fermi_level_per_eV_per_atom": 0.4, "unenhanced_sommerfeld_coefficient_mJ_per_K2_per_mol_of_atoms": 0.95, "density_g_per_cm3": 6.1, "volume_Å3_per_atom": 26.81, "magnetic_order": "none", "formation_energy_with_spin_orbit_eV_per_atom": -1.521, "band_gap_with_spin_orbit_eV": 0.0, "states_at_fermi_level_with_spin_orbit_per_eV_per_atom": 0.4, "dimensions_of_bonding": 3, "is_polar": false, "nearest_neighbours_Å": {"Ag–Y": 2.87, "Y–Se": 2.9, "Y–Te": 3.08}, "neighbours": {"Ag": "6 Y (4 at 2.87 and 2 at 2.88 Å) [octahedron, angles 87 to 93°]", "Y1": "1 Ag at 2.88 Å, 2 Se at 2.90 Å and 3 Te (2 at 3.10 and 1 at 3.11 Å)", "Y2": "1 Ag at 2.87 Å, 2 Se at 2.91 and 2.92 Å and 3 Te (1 at 3.08 and 2 at 3.09 Å)", "Te1": "6 Y (4 at 3.09 and 2 at 3.11 Å)", "Te2": "6 Y (2 at 3.08, 2 at 3.09 and 2 at 3.10 Å)", "Se": "6 Y (2 at 2.90, 2 at 2.91 and 2 at 2.92 Å)"}, "shortest_distances_of_other_pairs_Å": {"Y–Y": 3.95}, "lowest_mixture_of_other_formulas": [{"formula": "Y2TeSe", "space_group": "P6_3/mmc", "share_of_atoms": 0.667, "formation_energy_eV_per_atom": -1.85, "structure_is_by_analogy": true}, {"formula": "YAg", "space_group": "Pm-3m", "share_of_atoms": 0.167, "formation_energy_eV_per_atom": -0.317, "structure_is_from": "the Materials Project"}, {"formula": "YTe", "space_group": "P6_3/mmc", "share_of_atoms": 0.167, "formation_energy_eV_per_atom": -1.578, "structure_is_by_analogy": true}], "energy_above_that_mixture_meV_per_atom": 24}, "notes_on_the_results": {"notes": ["Through its 3 Te and 2 Se, each Y shares edges with 8 Y, and corners with 9 Y (Y–Se/Te–Y 85 to 180°). That count leaves out Ag.", "The formation energy is relative to fcc Ag, hcp Y (ferromagnetic in r²SCAN+rVV10, unlike the real metal; the moments lower that metal by about 40 meV per Y atom), trigonal Te and trigonal Se.", "The YTe in the mixture lies 35 meV per atom below a measured form, which is in space group Fm-3m (COD 9008769).", "No lower state came from starting with parallel spins."], "on_the_method": {"known_error": "On compounds with a large volume per atom in our tests, it missed measured formation enthalpies by 0.06 eV per atom and volumes by 1.7% on average. Its competing phases and elements may have used any of our builds. Put on one zero, their energies agreed within 0.13 meV per atom in nine of ten, but about one magnetic run in fifty ended in another state."}}, "run_times": {"relaxation_and_ground_state": ["The learned potential PET-MAD, first guess at the structure, which DFT may not use (12 atoms): 19 s on 4 vCPUs (AMD EPYC).", "r²SCAN+rVV10 single point, 2 runs (12 atoms): 18 s (96 k-points, light settings) and 27 s (3×3×3 k-mesh, spin-polarised) on 4 vCPUs (AMD EPYC).", "r²SCAN+rVV10 single point, 3 runs (12 atoms): from 10 s (288 k-points) to 11 s (96 k-points, spin-polarised, light settings) on 16 vCPUs (AMD EPYC), summing to 32 s.", "r²SCAN+rVV10 relaxation (12 atoms, 5×5×5 k-mesh, 5 steps): 18 s on 16 vCPUs (AMD EPYC).", "r²SCAN+rVV10 single point with band energies (12 atoms, 160 k-points, bands at 241 k-points): 23 s on 16 vCPUs (AMD EPYC).", "r²SCAN+rVV10 single point with density of states (12 atoms, 63 k-points, 504-point k-mesh for the density of states): 15 s on 16 vCPUs (AMD EPYC).", "r²SCAN+rVV10+SOC single point with density of states (12 atoms, 63 k-points, 504-point k-mesh for the density of states): 52 s on 16 vCPUs (AMD EPYC).", "Together these used 42 vCPU-minutes."]}}